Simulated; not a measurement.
{"material": "amorphous SiO₂/largely crystalline HfO₂ with an oxide layer of 75% V and 25% Sc", "family": "dipole layers between amorphous silica and largely crystalline hafnia", "design": {"dopant": "V", "codopant": "Sc", "share": 25}, "added_cations_1e14_per_cm2": {"Sc": 1.81, "V": 5.44}, "method": "Learned potentials made this structure. NEP89 quenched the two films, and PET-MAD relaxed them, and then, with every mass set to 25 u, melted the middle of the stack at 5000 K, held it at 3200 K for 4.5 ps, cooled it to 1400 K in 9 ps and then to 100 K, and relaxed it. r²SCAN at 500 eV (PAW, Γ point, dipole correction) then relaxed it for up to 12 steps, towards 0.12 eV/Å. Atoms tagged 0 stayed where the potentials put them, and those tagged 2 moved as one body. The undoped stacks' and crystalline oxides' values were calculated beforehand in the DFT code, with the same PAW files. A threshold shift is the vacuum step of a blank, which is the same stack with a layer of HfO₂, less this stack's.", "check_against_measurements": "This method missed its check: for six elements, differences between mean shifts were 0.32 V off, where 0.25 was allowed and predicting no change gives 0.44. That supports a large change's direction, and not its size. The other quantities are unchecked. Measured with Sc alone, in other stacks: −0.05 V for a whole film of its oxide, with fixed charge taken out (Adachi et al., ECS Transactions 11(4), 157, 2007). No measured shift was compared for V.", "limits": "There is no silicon channel, gate metal or fixed charge, and the layer was put at the interface by hand. The potentials have no explicit long-range electrostatics. PET-MAD's energies favour large dipoles more than r²SCAN's do, so it probably exaggerates differences between layers. The slab's free faces can set its gap. The melt's height is fixed by an assumed volume for each oxide, which the added thickness mostly repeats.", "note": "This is one small glass. Its step scatters from glass to glass by 0.6 to 1.2 V, depending on the layer, so only the mean of many is a prediction. A state's shares are as the DFT code divides it among the atoms, and another division would give other shares.", "zero_of_the_shifts": "The blank only adds HfO₂ to HfO₂, which should shift nothing, yet its vacuum step lies 0.26 ± 0.05 V from that of the stack with no layer, for an unknown cause. So the zero of these shifts is unsure by about that much, and those from the blank were mostly more negative than the measured ones. This layer's mean shift is negative from the blank and positive from the stack with no layer, so the calculation doesn't show which way it moves a threshold.", "threshold_shift_of_all_cells_V": {"mean": -0.127, "standard_error": 0.072, "cells": 121, "mean_from_the_stack_with_no_layer": 0.141}, "left_out_of_the_mean_because": "the gap was under 0.2 eV", "r2SCAN": {"vacuum_step_hafnia_less_silica_eV": -2.975, "slab_gap_eV": 0.02, "highest_filled_state_shares": {"O": 0.96, "Si": 0.04, "Hf": 0.0, "V": 0.0, "Sc": 0.0}, "lowest_empty_state_shares": {"O": 0.21, "Si": 0.0, "Hf": 0.02, "V": 0.76, "Sc": 0.0}, "threshold_shift_V": 1.561, "largest_force_left_eV_per_angstrom": 0.084, "dopants": {"Sc": {"effective_coordination_number": 4.34, "oxygen_bond_angstrom": 2.071, "share_of_its_oxygens_on_Si": 0.2, "share_of_its_oxygens_on_Hf": 0.4}, "V": {"effective_coordination_number": 3.85, "oxygen_bond_angstrom": 1.722, "share_of_its_oxygens_on_Si": 0.09, "share_of_its_oxygens_on_Hf": 0.64}}, "Si_O_Si_bridges": 45, "oxygens_on_one_Si": 6, "O_O_bonds": 0}, "structure_from_the_learned_potentials": {"cell_angstrom": [10.5, 10.5, 30.0], "elements": "O O O O O Si Si O Si Si Si O Si Si O O O Si O Si Si O O Si Si Si O O O O O Si O O O O O O O O Si O O O Si O O O O O O O O Si O O O Si Si O Si Si Si O Si O Si O O O O O Hf O O O Hf O Hf O O O O O O O Hf O O O Hf Hf O O O O Hf O O O O O O Hf Hf O Hf O Hf O O Hf O O Hf Hf O O Hf O Hf O Hf O Hf O Hf O O Hf O Hf O O Hf O O O O O O O Hf Hf O O O O V V O V V O O O O O Sc O O O Sc O O V O V O O", "tags": "10101100000011110010110100110001001100111010000101011100101101001011011021122222121211221221222121211111111222211122211221121112221212122121121111111111111111111111111111", "positions_angstrom": [[9.899, 7.527, 10.74], [6.463, 9.793, 5.472], [7.996, 1.132, 16.424], [7.145, 3.904, 5.852], [6.317, 5.066, 13.006], [9.347, 0.831, 9.242], [5.062, 9.721, 6.31], [4.737, 3.018, 6.396], [2.286, 0.317, 6.389], [1.471, 7.931, 7.658], [6.609, 5.971, 8.745], [3.157, 4.156, 8.126], [2.149, 5.621, 11.933], [9.711, 6.062, 11.402], [1.321, 8.171, 9.22], [4.426, 0.75, 14.366], [5.326, 6.929, 8.37], [5.747, 4.28, 6.587], [2.744, 6.99, 12.546], [3.699, 2.698, 7.585], [0.383, 8.758, 10.372], [4.159, 1.976, 12.025], [3.79, 0.089, 5.753], [6.547, 3.926, 14.159], [8.681, 3.822, 6.42], [6.807, 9.943, 8.739], [10.012, 10.073, 10.029], [4.074, 8.988, 11.53], [4.597, 8.189, 6.2], [6.177, 4.528, 8.138], [0.676, 4.201, 8.764], [2.726, 2.747, 11.934], [8.748, 3.639, 8.04], [8.982, 10.395, 5.532], [0.542, 5.629, 12.216], [6.694, 5.922, 10.386], [1.889, 9.407, 7.101], [8.011, 6.479, 8.024], [9.724, 2.239, 9.971], [7.719, 0.706, 9.234], [2.162, 4.228, 9.391], [4.516, 2.015, 8.804], [6.195, 2.45, 13.555], [9.978, 0.842, 7.749], [9.97, 1.032, 6.133], [5.452, 10.163, 7.849], [8.366, 7.775, 5.71], [2.294, 2.947, 10.388], [2.732, 6.909, 7.406], [1.454, 9.151, 11.511], [0.962, 0.732, 5.525], [2.554, 9.42, 13.753], [1.667, 1.852, 12.733], [2.733, 8.619, 12.368], [9.45, 2.54, 5.773], [2.49, 1.681, 7.263], [6.251, 7.722, 12.279], [7.912, 9.303, 6.051], [5.685, 9.09, 11.565], [6.374, 9.161, 10.097], [9.066, 6.73, 6.764], [6.876, 6.236, 11.984], [4.341, 6.862, 7.061], [4.889, 5.607, 6.156], [5.218, 1.284, 13.006], [9.337, 5.275, 6.082], [9.733, 3.727, 9.311], [5.988, 10.496, 12.383], [0.046, 7.358, 7.094], [2.392, 5.552, 10.316], [9.309, 4.86, 10.386], [7.828, 9.237, 7.684], [9.464, 9.403, 22.988], [10.235, 5.356, 17.089], [4.73, 4.054, 18.6], [0.076, 0.653, 22.709], [6.795, 7.652, 24.079], [5.644, 2.403, 24.518], [4.204, 2.401, 22.999], [2.836, 9.394, 24.461], [9.119, 9.737, 20.769], [0.392, 5.903, 24.524], [10.272, 2.532, 16.352], [5.644, 5.906, 24.518], [5.388, 0.673, 19.47], [9.834, 2.55, 20.969], [6.796, 4.154, 24.084], [2.834, 5.898, 24.472], [4.293, 9.372, 20.874], [0.077, 4.151, 22.712], [9.461, 2.403, 22.991], [4.934, 7.584, 19.819], [2.799, 0.651, 22.514], [5.324, 4.151, 22.703], [2.835, 2.393, 24.477], [1.964, 5.18, 19.103], [9.462, 5.903, 22.987], [7.488, 10.18, 18.448], [0.392, 2.4, 24.528], [10.328, 0.614, 18.363], [4.22, 2.567, 20.845], [0.016, 7.723, 19.588], [2.139, 3.744, 16.93], [1.306, 2.036, 17.728], [9.02, 9.978, 17.24], [10.357, 9.244, 13.479], [1.649, 7.722, 20.633], [5.326, 7.649, 22.693], [4.207, 5.899, 22.998], [2.802, 7.639, 22.513], [8.083, 2.407, 24.456], [8.632, 7.192, 19.797], [5.394, 6.722, 18.139], [7.719, 1.763, 19.8], [1.544, 7.648, 24.098], [1.542, 4.148, 24.104], [8.052, 4.153, 22.5], [1.56, 9.89, 20.601], [8.486, 3.744, 19.594], [8.052, 0.657, 22.499], [6.793, 0.654, 24.082], [1.328, 5.917, 21.328], [3.388, 0.649, 20.133], [8.083, 9.404, 24.449], [6.571, 1.506, 17.957], [7.539, 6.05, 16.044], [7.094, 10.439, 20.498], [2.799, 4.141, 22.52], [0.393, 9.401, 24.526], [4.209, 9.399, 22.99], [2.976, 7.936, 19.107], [1.544, 0.649, 24.1], [9.852, 6.897, 15.169], [0.08, 7.654, 22.704], [0.9, 4.134, 20.614], [5.644, 9.403, 24.512], [8.084, 5.907, 24.451], [0.432, 9.25, 16.294], [8.054, 7.651, 22.497], [6.841, 8.304, 20.145], [6.559, 4.202, 20.368], [5.322, 0.653, 22.697], [0.056, 0.652, 20.377], [6.215, 5.076, 17.315], [8.48, 9.247, 15.4], [8.006, 5.686, 18.562], [7.307, 3.388, 17.861], [2.81, 4.274, 12.57], [9.964, 8.616, 14.918], [9.001, 6.483, 16.687], [9.327, 5.442, 20.709], [1.497, 5.211, 17.489], [4.923, 4.126, 20.259], [8.126, 3.617, 14.66], [8.835, 7.928, 17.723], [2.69, 0.525, 18.256], [8.449, 6.25, 12.389], [2.099, 1.121, 15.824], [2.305, 8.586, 17.291], [10.408, 3.571, 18.825], [3.83, 9.426, 16.384], [1.705, 2.119, 19.947], [1.223, 0.41, 13.847], [4.435, 5.851, 20.784], [4.899, 1.506, 16.839], [3.774, 0.571, 15.941], [9.674, 1.232, 14.212], [8.996, 2.217, 15.323], [5.732, 4.297, 15.527], [2.132, 6.624, 16.793]]}, "structure_after_r2SCAN": {"cell_angstrom": [10.5, 10.5, 30.0], "elements": "O O O O O Si Si O Si Si Si O Si Si O O O Si O Si Si O O Si Si Si O O O O O Si O O O O O O O O Si O O O Si O O O O O O O O Si O O O Si Si O Si Si Si O Si O Si O O O O O Hf O O O Hf O Hf O O O O O O O Hf O O O Hf Hf O O O O Hf O O O O O O Hf Hf O Hf O Hf O O Hf O O Hf Hf O O Hf O Hf O Hf O Hf O Hf O O Hf O Hf O O Hf O O O O O O O Hf Hf O O O O V V O V V O O O O O Sc O O O Sc O O V O V O O", "tags": "10101100000011110010110100110001001100111010000101011100101101001011011021122222121211221221222121211111111222211122211221121112221212122121121111111111111111111111111111", "positions_angstrom": [[9.942, 7.526, 10.762], [6.463, 9.793, 5.472], [7.695, 1.019, 16.15], [7.145, 3.904, 5.852], [6.265, 5.029, 12.898], [9.34, 0.836, 9.236], [5.062, 9.721, 6.31], [4.737, 3.018, 6.396], [2.286, 0.317, 6.389], [1.471, 7.931, 7.658], [6.609, 5.971, 8.745], [3.157, 4.156, 8.126], [2.127, 5.606, 11.926], [9.708, 6.053, 11.393], [1.333, 8.189, 9.227], [4.446, 0.608, 14.102], [5.326, 6.929, 8.37], [5.747, 4.28, 6.587], [2.687, 7.002, 12.529], [3.699, 2.698, 7.585], [0.385, 8.774, 10.365], [4.174, 2.005, 11.912], [3.79, 0.089, 5.753], [6.445, 3.857, 14.005], [8.681, 3.822, 6.42], [6.807, 9.943, 8.739], [9.998, 10.078, 10.038], [4.079, 8.991, 11.563], [4.597, 8.189, 6.2], [6.177, 4.528, 8.138], [0.676, 4.201, 8.764], [2.728, 2.746, 11.892], [8.748, 3.639, 8.04], [8.982, 10.395, 5.532], [0.524, 5.592, 12.218], [6.7, 5.922, 10.366], [1.889, 9.407, 7.101], [8.011, 6.479, 8.024], [9.723, 2.239, 9.973], [7.714, 0.699, 9.253], [2.16, 4.239, 9.377], [4.516, 2.015, 8.804], [6.261, 2.364, 13.379], [9.978, 0.842, 7.749], [9.97, 1.032, 6.133], [5.452, 10.163, 7.849], [8.366, 7.775, 5.71], [2.271, 2.961, 10.366], [2.732, 6.909, 7.406], [1.46, 9.25, 11.506], [0.962, 0.732, 5.525], [2.458, 9.422, 13.75], [1.678, 1.812, 12.663], [2.725, 8.622, 12.365], [9.45, 2.54, 5.773], [2.49, 1.681, 7.263], [6.239, 7.701, 12.261], [7.912, 9.303, 6.051], [5.698, 9.049, 11.506], [6.375, 9.074, 10.04], [9.066, 6.73, 6.764], [6.869, 6.225, 11.951], [4.341, 6.862, 7.061], [4.889, 5.607, 6.156], [5.248, 1.245, 12.815], [9.337, 5.275, 6.082], [9.734, 3.724, 9.304], [6.064, 10.492, 12.199], [0.046, 7.358, 7.094], [2.382, 5.559, 10.314], [9.304, 4.866, 10.368], [7.828, 9.237, 7.684], [9.028, 9.132, 22.69], [9.961, 5.22, 16.842], [4.336, 3.845, 18.328], [-0.359, 0.382, 22.411], [6.359, 7.382, 23.781], [5.208, 2.132, 24.22], [3.768, 2.13, 22.701], [2.4, 9.124, 24.163], [8.715, 9.511, 20.459], [-0.044, 5.633, 24.226], [10.021, 2.34, 16.141], [5.208, 5.636, 24.22], [4.972, 0.421, 19.145], [9.449, 2.256, 20.685], [6.36, 3.883, 23.786], [2.399, 5.627, 24.174], [3.945, 9.145, 20.617], [-0.359, 3.881, 22.414], [9.025, 2.133, 22.693], [4.539, 7.352, 19.558], [2.363, 0.381, 22.215], [4.888, 3.88, 22.405], [2.4, 2.123, 24.179], [1.405, 5.316, 18.957], [9.027, 5.633, 22.689], [7.119, 10.036, 18.162], [-0.044, 2.13, 24.23], [9.962, 0.442, 18.098], [3.843, 2.311, 20.547], [-0.398, 7.485, 19.37], [1.83, 3.564, 16.938], [1.037, 1.759, 17.414], [8.674, 9.799, 16.966], [10.181, 9.042, 13.276], [1.267, 7.286, 20.274], [4.89, 7.379, 22.395], [3.771, 5.628, 22.7], [2.366, 7.368, 22.215], [7.647, 2.136, 24.158], [8.216, 7.021, 19.529], [5.039, 6.505, 17.904], [7.236, 1.598, 19.562], [1.108, 7.378, 23.8], [1.106, 3.877, 23.806], [7.616, 3.882, 22.201], [1.181, 9.549, 20.328], [8.087, 3.546, 19.357], [7.616, 0.386, 22.201], [6.357, 0.383, 23.784], [0.836, 5.62, 21.241], [3.004, 0.343, 19.843], [7.647, 9.133, 24.151], [6.202, 1.326, 17.671], [7.124, 6.003, 15.778], [6.668, 10.236, 20.191], [2.364, 3.87, 22.222], [-0.043, 9.13, 24.228], [3.773, 9.129, 22.692], [2.665, 7.767, 18.824], [1.108, 0.378, 23.802], [9.536, 6.735, 14.931], [-0.356, 7.383, 22.406], [0.501, 3.894, 20.344], [5.208, 9.132, 24.214], [7.648, 5.636, 24.153], [0.117, 9.079, 16.119], [7.618, 7.38, 22.199], [6.429, 8.121, 19.86], [6.138, 4.074, 20.079], [4.886, 0.382, 22.399], [-0.273, 0.358, 20.092], [5.909, 4.922, 17.055], [8.206, 9.125, 15.113], [7.672, 5.508, 18.245], [6.921, 3.21, 17.629], [2.797, 4.261, 12.562], [9.697, 8.428, 14.708], [8.611, 6.322, 16.463], [8.841, 5.264, 20.482], [1.15, 5.127, 17.253], [4.508, 3.9, 19.974], [8.003, 3.612, 14.59], [8.433, 7.805, 17.517], [2.245, 0.085, 18.007], [8.434, 6.242, 12.363], [1.885, 0.914, 15.555], [2.048, 8.555, 17.051], [9.973, 3.458, 18.632], [3.669, 9.231, 16.138], [1.349, 1.854, 19.624], [0.97, 0.266, 13.462], [3.946, 5.612, 20.494], [4.49, 1.296, 16.594], [3.553, 0.322, 15.539], [9.45, 1.156, 13.938], [8.747, 2.084, 15.092], [5.472, 4.095, 15.284], [1.842, 6.49, 16.562]]}, "run_times": ["melt and quench of 2 cells with the learned potential PET-MAD, 64 runs (170 atoms): 3,135 to 6,532 s each on 4 vCPUs (AMD EPYC).", "r²SCAN relaxation, 127 runs (170 atoms): 95 to 1,466 s each on 16 vCPUs (AMD EPYC, Intel Xeon).", "HSE06 single point, 4 runs (170 atoms): 606 to 835 s each on 16 vCPUs (AMD EPYC)."]}